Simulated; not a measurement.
{"formula": "Li2CrTiO4", "space_group": "Pnma", "property": "orbital make-up of the electronic states", "method": {"name": "r²SCAN+U (U = 1 eV on Cr and 1.4 eV on Ti), with Löwdin's projections of the states", "program": "our DFT code", "known_error": "In our tests on eleven compounds of Cr to Ni, VASP's U, which acts on other orbitals than our DFT code's, gave the d states 1 to 9 points more of the valence edge, in one made the lowest empty state another band's, and moved the d states' centre up by up to 0.4 eV and the anion's p down by up to 0.6 in the five where those were compared, while another choice of orbitals often changes a share by 10 to 60% of itself."}, "notes": ["Our DFT code projects the states on free atoms' orbitals, made orthogonal by Löwdin's method, and our own script averages over energy, so counts and shares are approximate.", "A shell's centre is the mean energy of the middle 80% of its filled states, over all its element's atoms, and its marks are the means around their 10% and 90% points. Its count includes its share of the bonds, so a formally empty shell has one too.", "What a shell has below the lowest energy that is counted, as in the 2s bands of N, O and F, is left out, so its count can be short.", "Energies are from the valence-band top, and states are counted down to −12 eV. A shell may have gaps between its marks, so its centre is a mean and needn't be a level. Weight in a distant band can pull a mark far out, and the centre too.", "The U lowers the filled states of the shell that it acts on and raises the empty ones, so these figures depend on its size.", "The shares of the highest filled and the lowest empty state are means over any states that are degenerate with them. Those within 0.3 eV can differ, since a flatter band nearby can outweigh that state.", "The rest of the states lies in shells that aren't named, such as most elements' outer s, or in no orbital, as between the atoms. Most metals' empty p shells aren't projected on, so their neighbours' counts and shares take in part of that weight.", "The remaining notes are on the crystal's structure and ground state.", "In our tests on oxides, the gap in r²SCAN with a U missed measured ones by 0.5 eV on average, and was about as often too wide as too narrow.", "r²SCAN+U can choose the wrong magnetic order, or give one to a crystal that really has none.", "With a U, an order of the d orbitals can distort a crystal far more than it really does."], "caution": "The crystal's structure or ground state is in some doubt; see the notes after the results.", "values": {"filled_shells": {"Cr 3d": {"electrons_per_atom": 4.2, "centre_eV": -4.0, "lower_mark_eV": -7.0, "upper_mark_eV": -2.0}, "Ti 3d": {"electrons_per_atom": 2.2, "centre_eV": -3.82, "lower_mark_eV": -6.9, "upper_mark_eV": -0.1}, "O 2p": {"electrons_per_atom": 5.1, "centre_eV": -5.26, "lower_mark_eV": -6.9, "upper_mark_eV": -3.5}}, "shares_within_0.3_eV_of_the_valence_band_top_percent": {"Ti 3d": 77, "O 2p": 16, "Cr 3d": 5, "the rest": 2}, "shares_within_0.3_eV_of_the_conduction_band_bottom_percent": {"Ti 3d": 71, "O 2p": 15, "Cr 3d": 9, "the rest": 4}, "shares_of_the_highest_filled_state_percent": {"Ti 3d": 80, "O 2p": 17, "Cr 3d": 2, "the rest": 2}, "shares_of_the_lowest_empty_state_percent": {"Ti 3d": 65, "O 2p": 16, "Cr 3d": 12, "the rest": 6}, "other_spins_edge_below_the_valence_band_top_eV": 1.57, "other_spins_edge_above_the_conduction_band_bottom_eV": 0.55, "top_and_bottom_have_opposite_spins": false}, "structure": {"cell": {"a": 5.882, "b": 5.93, "c": 8.338}, "sites": [["Li", "4a", 0, 0, 0], ["Li", "4c", 0.2469, 0.25, 0.2436], ["Cr", "4c", 0.2515, 0.25, 0.7549], ["Ti", "4b", 0, 0, 0.5], ["O", "4c", 0.231, 0.25, 0.5103], ["O", "4c", 0.2561, 0.25, 0.9928], ["O", "8d", 0.0016, 0.0194, 0.7472]], "relaxed_in": "r²SCAN+U (U = 1 eV on Cr and 1.4 eV on Ti)", "starting_structure": "a calculated one from the Materials Project"}, "ground_state": {"method": "r²SCAN+U", "program": "our DFT code", "energy_above_hull_meV_per_atom": 37, "magnetic_order": "ferrimagnetic"}, "notes_on_the_results": {"notes": ["The remaining notes are on the crystal's structure and ground state.", "The crystal's relaxation began in space group Imma with 16 atoms in the primitive cell, and didn't keep that symmetry.", "The lowest calculated mixture of competing phases rests on the fitted energy of Cr, with which that metal's compounds are usually off by 0.1 eV for each of its atoms, and seldom by over 0.3. Alloys and other metal-rich compounds of Cr are left out in r²SCAN+U, and one of them might lower the mixture.", "In rougher runs, whose k-points may differ, another magnetic order lies only 1.9 meV per Cr or Ti atom above the one that is given, and has a gap in r²SCAN+U that is about 0.5 eV wider.", "The electrons with a U may settle in several states, and this is the lowest that a search found in this cell."]}, "run_times": {"this_property": ["Our DFT code, r²SCAN+U single point with density of states (64 atoms, 4×4×4 k-mesh, 7×7×7 k-mesh for the density of states, spin-polarised): 8.2 min on 16 vCPUs (AMD EPYC)."]}}